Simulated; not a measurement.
{"material": "amorphous As₁₇Se₈₃", "family": "infrared chalcogenide glasses", "design": {"base": "Se", "second": "As", "second_percent": 17, "third": null, "third_percent": 0, "fourth": null, "fourth_percent": 0}, "nominal_atomic_percent": {"As": 17.0, "Se": 83.0}, "method": "One cell of this glass, which learned potentials quenched from the melt and DFT then relaxed. One cell's values scatter about the glass's. The melts were cooled under a load, which was chosen to bring six trial glasses near their measured densities. So fast a quench leaves more disorder than a real glass has, and the composition may really crystallise or unmix. VASP then calculated the cells in r²SCAN+rVV10 at one k-point, without spin. A learned potential proposes how the ions follow a strain or a field, and directions in which it slides are pinned. That can leave one cell's modulus a fifth too high. The moduli are Voigt's averages, an upper bound. Neighbours are counted within 0.4 Å of the sum of their covalent radii but not across four-membered rings, and their means are over the atoms. The mean bond length averages each kind of bond's median. The formation energy is from the elements' crystals and molecules, with no correction. The electrons' responses are plain r²SCAN's. The spectrum is of independent electrons on a finer mesh, with the empty bands raised by HSE06's shift. Tauc's line is fitted where α is 100,000 to 400,000 per cm. The index is at 1550 nm, from that spectrum alone. The index leaves out the defects' absorption, below the Tauc gap or under 0.25 eV in r²SCAN. A nearly gapless cell's index can be a fifth from the others'.", "check_against_measurements": {"summary": "Against measurements on chalcogenide films and glasses, this method's mean error, and its root-mean-square error in a change, were: density 3% low and 4% (32 cases, and 1 with no value); Young's modulus 14% low and 20% (32 cases); index 7% high and 11% (18 cases); dielectric constant κ 4% high and 24% (8 cases, and 2 with no value); Tauc gap 22% low and 29% (27 cases). Over amorphous materials of all sorts, they were 1% high and 2% for 50 bond lengths, and 1% high and 13% for 53 coordination numbers. Between like materials the Tauc gap did no better than predicting no change. There were too few cases to judge dielectric constant κ. No formation energy or thermal conductivity was compared.", "properties": {"density": {"bar": "met", "least_change_taken_as_resolved": "10%"}, "Young's modulus": {"bar": "missed, with an error in a change of 20%, against a bar of 13% and 44% for predicting no change", "least_change_taken_as_resolved": "22%"}, "refractive index": {"bar": "missed, with an error in a change of 11%, against a bar of 3.5% and 22% for predicting no change", "least_change_taken_as_resolved": "13%"}, "mean bond length": {"bar": "missed, with an error in a change of 2.7% among films, against a bar of 2% and 22% for predicting no change", "least_change_taken_as_resolved": "4%"}, "mean coordination number": {"bar": "missed, with an error in a change of 13% (15% among films), against a bar of 10% and 69% for predicting no change", "least_change_taken_as_resolved": "17%"}}, "failed": {"Tauc gap, between like materials": "an error in a change of 29%, against a bar of 9% and 24% for predicting no change"}}, "atoms_in_the_cell": {"As": 18, "Se": 86}, "density_g_per_cm3": 4.333, "youngs_modulus_gpa": 13.78, "mean_coordination": 2.173, "mean_bond_length_angstrom": 2.389, "formation_energy_ev_per_atom": 0.043, "refractive_index": 2.761, "tauc_gap_ev": 1.493, "bulk_modulus_gpa": 11.436, "shear_modulus_gpa": 5.304, "hse06_gap_between_levels_at_gamma_ev": 0.257, "failures": ["It gave no response to a field. Its gap in r²SCAN is under 0.25 eV, which is too narrow for a finite field."], "structure_from_the_learned_potential": {"cubic_cell_side_angstrom": 14.659, "positions_angstrom": {"As": [[5.691, 2.906, 0.412], [1.948, 10.943, 2.535], [9.723, 2.369, 5.061], [14.342, 12.67, 6.599], [6.168, 2.813, 11.691], [1.828, 3.034, 4.885], [5.041, 14.233, 1.204], [11.751, 14.197, 14.561], [10.768, 5.472, 6.166], [5.088, 12.078, 11.752], [2.654, 4.624, 8.161], [13.491, 8.758, 4.695], [2.31, 13.793, 10.54], [6.639, 6.14, 5.028], [14.16, 5.572, 10.03], [0.155, 1.27, 8.76], [5.861, 7.301, 1.573], [9.15, 6.081, 0.832]], "Se": [[6.831, 1.959, 2.591], [12.005, 11.702, 3.905], [10.161, 8.236, 0.252], [2.936, 10.508, 5.94], [3.69, 7.407, 0.514], [3.738, 1.449, 0.534], [7.012, 6.096, 14.43], [1.677, 4.568, 13.774], [0.427, 7.607, 1.8], [4.021, 13.89, 3.357], [8.543, 1.811, 9.464], [13.458, 4.295, 12.0], [14.463, 13.537, 8.859], [8.78, 0.93, 1.857], [0.704, 14.198, 13.881], [8.368, 11.421, 10.185], [12.962, 7.322, 2.804], [8.802, 4.101, 6.411], [11.913, 13.182, 10.856], [4.018, 10.706, 1.333], [10.665, 5.283, 13.809], [4.199, 11.312, 9.592], [1.832, 5.274, 10.336], [3.611, 12.592, 0.006], [10.483, 13.25, 12.693], [11.478, 11.212, 1.613], [11.982, 2.035, 6.01], [13.95, 7.807, 10.979], [13.219, 12.383, 0.563], [8.375, 7.565, 4.096], [10.467, 2.92, 13.827], [10.238, 7.293, 7.642], [0.441, 9.81, 0.989], [0.23, 5.589, 5.81], [2.264, 6.415, 6.606], [10.261, 6.181, 3.906], [2.235, 9.132, 4.079], [11.331, 9.769, 5.045], [1.974, 12.624, 5.701], [9.712, 13.53, 5.222], [4.328, 7.429, 11.882], [13.335, 7.241, 6.58], [0.073, 14.469, 3.45], [12.391, 10.823, 10.648], [7.092, 9.826, 13.709], [5.431, 8.148, 5.607], [4.582, 4.132, 12.771], [6.75, 2.557, 8.086], [10.349, 2.646, 1.53], [4.035, 14.623, 7.523], [13.442, 0.854, 13.462], [0.855, 12.634, 12.162], [8.658, 11.863, 6.408], [12.818, 0.944, 2.835], [6.592, 11.123, 3.822], [1.331, 2.78, 2.493], [1.533, 1.409, 10.73], [9.392, 3.817, 10.27], [13.74, 3.217, 2.529], [12.244, 3.393, 7.898], [5.224, 12.616, 7.944], [6.931, 9.048, 7.231], [4.054, 2.811, 5.036], [7.974, 7.286, 8.357], [2.723, 9.192, 12.011], [4.166, 14.302, 12.024], [12.251, 10.502, 8.356], [5.306, 5.526, 3.116], [7.058, 1.59, 13.611], [5.979, 13.306, 4.462], [7.592, 4.746, 11.522], [9.597, 12.522, 8.594], [14.464, 10.427, 7.477], [2.732, 5.245, 1.044], [12.69, 1.968, 9.726], [4.831, 1.582, 9.037], [8.331, 0.678, 6.006], [7.088, 13.202, 11.125], [1.21, 8.948, 10.267], [4.88, 5.335, 8.796], [7.573, 11.886, 0.096], [4.835, 7.559, 9.573], [8.339, 11.441, 2.271], [9.146, 9.001, 12.961], [14.079, 5.488, 13.903], [0.676, 0.766, 5.498]]}}, "structure_relaxed_by_dft": {"cubic_cell_side_angstrom": 14.612, "positions_angstrom": {"As": [[5.708, 2.892, 0.547], [1.881, 10.779, 2.424], [9.54, 2.712, 5.22], [14.335, 12.711, 6.582], [6.147, 2.57, 11.771], [1.742, 3.011, 4.553], [5.031, 14.068, 1.201], [11.786, 14.214, 14.465], [10.782, 5.625, 6.412], [5.107, 11.976, 11.667], [2.534, 4.625, 8.049], [13.318, 8.779, 4.508], [2.437, 13.82, 10.52], [6.533, 6.027, 5.072], [13.989, 5.663, 10.029], [0.226, 1.283, 8.756], [5.865, 7.297, 1.656], [9.322, 6.191, 0.911]], "Se": [[6.788, 1.815, 2.761], [11.905, 11.728, 3.905], [10.368, 8.292, 0.146], [2.962, 10.515, 5.838], [3.753, 7.27, 0.484], [3.777, 1.409, 0.57], [7.16, 6.13, 14.537], [1.78, 4.476, 13.635], [0.413, 7.331, 1.849], [3.97, 13.7, 3.312], [8.515, 1.483, 9.603], [13.449, 4.225, 11.976], [0.015, 13.496, 8.855], [8.79, 0.973, 1.983], [0.787, 14.153, 13.83], [8.393, 11.364, 10.013], [12.842, 7.14, 2.776], [8.822, 4.281, 6.899], [11.935, 13.307, 10.735], [4.004, 10.534, 1.313], [10.718, 5.262, 13.771], [4.035, 11.296, 9.533], [1.736, 5.419, 10.187], [3.629, 12.41, 14.583], [10.492, 13.347, 12.561], [11.42, 11.288, 1.58], [11.879, 2.227, 5.924], [13.862, 7.818, 11.165], [13.224, 12.363, 0.532], [8.3, 7.444, 4.178], [10.384, 2.918, 13.856], [10.201, 7.572, 7.723], [0.432, 9.498, 0.937], [0.198, 5.625, 5.665], [2.289, 6.394, 6.429], [10.19, 6.074, 4.072], [2.071, 9.084, 4.135], [11.133, 9.75, 4.884], [1.938, 12.614, 5.559], [9.64, 13.755, 5.1], [4.327, 7.412, 11.745], [13.414, 7.351, 6.511], [14.407, 14.404, 3.42], [12.48, 10.949, 10.565], [7.124, 9.779, 13.778], [5.337, 8.038, 5.716], [4.729, 4.069, 12.924], [6.788, 2.476, 8.254], [10.142, 2.864, 1.654], [4.054, 14.551, 7.365], [13.517, 0.863, 13.34], [0.974, 12.583, 12.111], [8.654, 12.009, 6.264], [12.497, 0.967, 2.87], [6.556, 10.982, 3.758], [1.153, 2.543, 2.145], [1.607, 1.462, 10.76], [9.488, 3.364, 10.663], [13.55, 3.128, 2.162], [12.308, 3.431, 7.899], [5.162, 12.532, 7.889], [6.923, 9.148, 7.109], [3.949, 2.737, 4.824], [7.946, 7.51, 8.443], [2.768, 9.185, 11.96], [4.267, 14.243, 12.08], [12.236, 10.496, 8.296], [5.212, 5.497, 3.124], [7.129, 1.536, 13.745], [5.892, 13.106, 4.498], [7.574, 4.493, 11.424], [9.618, 12.532, 8.471], [14.424, 10.43, 7.355], [2.821, 5.088, 1.009], [12.648, 1.869, 9.628], [4.734, 1.568, 8.937], [8.176, 0.838, 5.954], [7.036, 13.125, 10.923], [1.091, 8.993, 10.339], [4.779, 5.207, 8.797], [7.568, 11.886, 0.118], [4.768, 7.47, 9.395], [8.347, 11.468, 2.304], [9.144, 8.983, 12.897], [14.153, 5.443, 13.84], [0.556, 0.86, 5.39]]}}, "run_times": ["melt and quench on a learned NEP in LAMMPS, and an anneal on PET-MAD-S 1.6, 6 runs (97 to 104 atoms): 695 to 974 s each on 4 vCPUs (AMD EPYC, Intel Xeon).", "r²SCAN+rVV10 relaxation in VASP, 6 runs (97 to 104 atoms): 569 to 1,735 s each on 16 vCPUs (Intel Xeon).", "r²SCAN response to a field in VASP, with no result: 119 s on 16 vCPUs (AMD EPYC).", "r²SCAN+rVV10 elastic constants in VASP, 5 runs (97 to 104 atoms): 651 to 1,185 s each on 16 vCPUs (AMD EPYC, Intel Xeon).", "HSE06 levels in VASP, 3 runs (97 to 104 atoms): 146 to 251 s each on 16 vCPUs (AMD EPYC, Intel Xeon).", "r²SCAN optical spectrum in VASP, 3 runs (97 to 104 atoms): 524 to 769 s each on 16 vCPUs (AMD EPYC, Intel Xeon).", "r²SCAN response to a field in VASP, 2 runs (97 to 103 atoms): 1,177 to 1,914 s each on 16 vCPUs (AMD EPYC, Intel Xeon).", "r²SCAN+rVV10 force constants in VASP, 2 runs (97 to 103 atoms): 602 to 726 s each on 16 vCPUs (AMD EPYC)."]}